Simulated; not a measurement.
{"material": "amorphous SiO₂/largely crystalline HfO₂ with an oxide layer of 75% Tm and 25% In", "family": "dipole layers between amorphous silica and largely crystalline hafnia", "design": {"dopant": "Tm", "codopant": "In", "share": 25}, "added_cations_1e14_per_cm2": {"In": 1.81, "Tm": 5.44}, "method": "Learned potentials made this structure. NEP89 quenched the two films, and PET-MAD relaxed them, and then, with every mass set to 25 u, melted the middle of the stack at 5000 K, held it at 3200 K for 4.5 ps, cooled it to 1400 K in 9 ps and then to 100 K, and relaxed it. r²SCAN in our DFT code at 500 eV (PAW, Γ point, dipole correction) then relaxed it for up to 12 steps, towards 0.12 eV/Å. Atoms tagged 0 stayed where the potentials put them, and those tagged 2 moved as one body. The undoped stacks' and crystalline oxides' values were calculated beforehand in our DFT code, with the same PAW files. A threshold shift is the vacuum step of a blank, which is the same stack with a layer of HfO₂, less this stack's. The learned potential is poor for open 4f shells, so it melted Lu in place of Tm, and only the DFT relaxation tells the two apart. There Tm is trivalent, with its 4f electrons held in the core, so their levels are left out of the gap.", "check_against_measurements": "This method missed its check: for six elements, differences between mean shifts were 0.32 V off, where 0.25 was allowed and predicting no change gives 0.44. That supports a large change's direction, and not its size. The other quantities are unchecked. No measured shift was compared for In. No measured shift was compared for Tm.", "limits": "There is no silicon channel, gate metal or fixed charge, and the layer was put at the interface by hand. The potentials have no explicit long-range electrostatics. PET-MAD's energies favour large dipoles more than r²SCAN's do, so it probably exaggerates differences between layers. The slab's free faces can set its gap. The melt's height is fixed by an assumed volume for each oxide, which the added thickness mostly repeats.", "note": "This is one small glass. Its step scatters from glass to glass by 0.6 to 1.2 V, depending on the layer, so only the mean of many is a prediction. A state's shares are as our DFT code divides it among the atoms, and another division would give other shares.", "caution": "Some of these results are doubtful; see the notes after them.", "zero_of_the_shifts": "The blank only adds HfO₂ to HfO₂, which should shift nothing, yet its vacuum step lies 0.26 ± 0.05 V from that of the stack with no layer, for an unknown cause. So the zero of these shifts is unsure by about that much, and those from the blank were mostly more negative than the measured ones. This layer's mean shift is negative from the blank and positive from the stack with no layer, so the calculation doesn't show which way it moves a threshold.", "threshold_shift_of_all_cells_V": {"mean": -0.171, "standard_error": 0.075, "cells": 128, "mean_from_the_stack_with_no_layer": 0.094}, "r2SCAN": {"vacuum_step_hafnia_less_silica_eV": -1.028, "slab_gap_eV": 3.594, "highest_filled_state_shares": {"Si": 0.0, "O": 0.94, "Hf": 0.05, "Tm": 0.01, "In": 0.0}, "lowest_empty_state_shares": {"Si": 0.06, "O": 0.55, "Hf": 0.09, "Tm": 0.04, "In": 0.27}, "threshold_shift_V": -0.947, "largest_force_left_eV_per_angstrom": 0.091, "dopants": {"In": {"effective_coordination_number": 4.18, "oxygen_bond_angstrom": 2.101, "share_of_its_oxygens_on_Si": 0.56, "share_of_its_oxygens_on_Hf": 0.56}, "Tm": {"effective_coordination_number": 5.37, "oxygen_bond_angstrom": 2.225, "share_of_its_oxygens_on_Si": 0.55, "share_of_its_oxygens_on_Hf": 0.69}}, "Si_O_Si_bridges": 35, "oxygens_on_one_Si": 27, "O_O_bonds": 0}, "structure_from_the_learned_potentials": {"cell_angstrom": [10.5, 10.5, 29.0], "elements": "Si Si O O O Si O Si Si O O Si O O Si O O O O O O Si O O Si Si Si Si O O O Si O O O O Si O Si O O O O O Si O O O Si O O Si O Si O O Si O O O Si O Si O O O O O Si O Si O O O O Hf O Hf O Hf O O Hf O Hf Hf O O Hf O O O Hf O Hf O Hf O O O Hf O Hf O Hf Hf O Hf O O O O O O O O O O O O Hf O O O O Hf Hf O O Hf O O O Hf Hf Hf O Hf O O Hf O O O O Tm O O O O O In O O Tm Tm Tm O O Tm Tm O O In", "tags": "01101100010001111011011010111101100111011111110010010011101000001100010021211111222212222112121221111122111221211121212122121212122221222111221111111111111111111111", "positions_angstrom": [[5.265, 9.789, 6.18], [7.47, 5.8, 9.211], [9.206, 7.711, 12.258], [4.364, 3.748, 6.585], [8.558, 5.348, 10.374], [4.506, 5.237, 16.581], [2.082, 4.79, 7.236], [4.171, 7.804, 8.194], [0.012, 1.104, 6.907], [2.712, 0.076, 12.456], [4.382, 6.175, 7.913], [0.307, 8.926, 5.916], [2.952, 1.602, 7.39], [9.475, 2.081, 13.214], [10.228, 7.885, 11.029], [0.373, 5.777, 15.679], [4.422, 6.261, 11.782], [5.263, 8.869, 7.558], [0.009, 3.859, 11.34], [0.887, 9.076, 11.267], [6.665, 4.502, 8.706], [0.441, 7.343, 15.44], [1.81, 2.934, 9.123], [0.81, 10.486, 6.019], [9.192, 9.822, 15.226], [8.231, 9.89, 6.153], [8.888, 8.166, 18.992], [5.183, 7.393, 10.868], [1.273, 2.992, 13.548], [9.404, 0.601, 16.221], [0.596, 0.721, 8.405], [8.453, 4.162, 15.1], [5.457, 6.562, 16.714], [3.448, 6.298, 5.544], [4.139, 8.991, 5.254], [5.763, 8.552, 11.813], [1.674, 0.034, 11.214], [7.075, 2.576, 10.593], [2.056, 1.378, 8.723], [1.539, 8.293, 16.246], [9.377, 8.308, 9.711], [9.444, 8.182, 15.611], [6.456, 6.776, 10.039], [8.894, 4.627, 13.584], [10.155, 5.005, 10.246], [0.689, 1.318, 11.404], [1.498, 8.148, 5.125], [10.365, 4.466, 8.712], [0.241, 2.581, 12.311], [6.758, 9.815, 5.494], [2.825, 8.132, 7.335], [6.026, 3.3, 9.64], [8.307, 6.558, 8.005], [2.994, 7.885, 5.728], [4.128, 7.992, 9.788], [2.582, 0.389, 9.892], [4.852, 4.684, 12.014], [8.932, 0.849, 6.544], [10.378, 10.158, 14.175], [9.318, 9.075, 5.226], [3.603, 5.219, 6.805], [0.397, 2.699, 6.797], [4.455, 2.186, 7.192], [5.073, 0.924, 6.355], [4.841, 3.964, 10.554], [0.417, 6.402, 10.657], [5.297, 2.321, 8.591], [10.45, 8.149, 7.334], [1.056, 3.74, 7.905], [1.184, 7.316, 13.937], [9.045, 8.014, 8.164], [8.076, 9.159, 7.586], [2.088, 5.619, 23.816], [3.592, 9.931, 17.936], [9.083, 5.619, 23.812], [1.88, 8.768, 18.251], [7.823, 9.0, 18.012], [4.008, 6.064, 19.861], [2.148, 4.675, 20.231], [5.644, 3.074, 18.506], [9.076, 2.809, 23.872], [2.082, 0.368, 23.822], [0.334, 1.66, 23.45], [0.338, 0.407, 21.866], [0.302, 6.096, 19.819], [9.09, 9.498, 22.352], [9.088, 0.37, 23.823], [0.334, 3.133, 22.063], [3.835, 6.908, 23.448], [7.901, 5.499, 15.789], [7.36, 4.113, 18.459], [5.585, 8.058, 23.875], [7.346, 5.71, 19.747], [5.581, 0.368, 23.808], [0.18, 1.727, 15.137], [7.343, 0.401, 21.866], [2.086, 4.246, 22.344], [5.722, 6.92, 19.631], [0.858, 2.444, 19.356], [5.474, 9.608, 20.213], [7.282, 7.226, 16.411], [3.546, 2.158, 18.453], [9.081, 4.244, 22.346], [7.321, 5.655, 21.866], [2.879, 1.035, 16.831], [5.97, 9.329, 13.611], [8.965, 1.55, 19.306], [5.578, 4.248, 22.348], [2.088, 2.811, 23.872], [3.699, 5.066, 18.078], [2.085, 8.061, 23.874], [9.545, 3.323, 15.979], [2.073, 9.906, 20.174], [1.541, 2.625, 16.626], [7.34, 8.379, 22.063], [6.411, 4.742, 12.534], [5.581, 5.616, 23.826], [9.163, 9.574, 20.072], [3.823, 0.399, 21.86], [0.444, 4.928, 18.221], [5.586, 9.49, 22.345], [5.578, 2.809, 23.872], [6.865, 7.578, 14.304], [3.836, 8.375, 22.055], [2.025, 0.728, 15.005], [3.83, 1.659, 23.442], [2.023, 3.704, 18.406], [3.832, 3.123, 22.047], [5.461, 4.434, 20.182], [7.335, 6.908, 23.45], [0.338, 8.379, 22.053], [0.34, 5.656, 21.861], [7.328, 3.129, 22.053], [0.187, 0.616, 19.698], [0.338, 6.912, 23.444], [2.087, 9.497, 22.346], [3.84, 5.652, 21.864], [4.06, 0.369, 19.806], [5.582, 1.659, 19.959], [3.37, 5.363, 15.469], [7.331, 1.662, 23.444], [9.09, 8.059, 23.875], [8.252, 6.672, 18.123], [2.312, 7.172, 19.458], [6.595, 1.454, 17.66], [7.267, 0.24, 19.42], [0.0, 7.911, 18.588], [7.276, 3.06, 14.791], [5.913, 1.021, 13.378], [4.404, 1.454, 15.635], [4.24, 9.257, 14.375], [6.512, 1.375, 15.645], [5.284, 3.836, 16.626], [3.884, 3.827, 12.994], [9.345, 3.382, 18.344], [1.798, 5.141, 14.234], [2.123, 9.254, 14.084], [9.237, 4.585, 20.205], [1.025, 0.083, 17.916], [3.749, 1.701, 13.619], [7.437, 2.722, 12.638], [7.554, 9.992, 14.948], [8.934, 7.105, 20.307], [7.858, 6.316, 12.945]]}, "structure_after_r2SCAN": {"cell_angstrom": [10.5, 10.5, 29.0], "elements": "Si Si O O O Si O Si Si O O Si O O Si O O O O O O Si O O Si Si Si Si O O O Si O O O O Si O Si O O O O O Si O O O Si O O Si O Si O O Si O O O Si O Si O O O O O Si O Si O O O O Hf O Hf O Hf O O Hf O Hf Hf O O Hf O O O Hf O Hf O Hf O O O Hf O Hf O Hf Hf O Hf O O O O O O O O O O O O Hf O O O O Hf Hf O O Hf O O O Hf Hf Hf O Hf O O Hf O O O O Tm O O O O O In O O Tm Tm Tm O O Tm Tm O O In", "tags": "01101100010001111011011010111101100111011111110010010011101000001100010021211111222212222112121221111122111221211121212122121212122221222111221111111111111111111111", "positions_angstrom": [[5.265, 9.789, 6.18], [7.486, 5.791, 9.208], [9.302, 7.732, 12.257], [4.364, 3.748, 6.585], [8.579, 5.353, 10.374], [4.702, 5.328, 16.485], [2.082, 4.79, 7.236], [4.171, 7.804, 8.194], [0.012, 1.104, 6.907], [2.834, 0.072, 12.365], [4.382, 6.175, 7.913], [0.307, 8.926, 5.916], [2.952, 1.602, 7.39], [9.612, 2.052, 13.164], [10.289, 7.891, 11.001], [0.627, 5.76, 15.55], [4.479, 6.258, 11.768], [5.263, 8.869, 7.558], [0.061, 3.842, 11.292], [0.968, 9.065, 11.189], [6.665, 4.502, 8.706], [0.667, 7.325, 15.32], [1.817, 2.934, 9.121], [0.81, 10.486, 6.019], [9.441, 9.826, 15.096], [8.231, 9.89, 6.153], [9.116, 8.164, 18.863], [5.215, 7.399, 10.839], [1.427, 2.956, 13.441], [9.641, 0.592, 16.111], [0.596, 0.721, 8.405], [8.634, 4.188, 15.013], [5.69, 6.62, 16.649], [3.448, 6.298, 5.544], [4.139, 8.991, 5.254], [5.817, 8.571, 11.747], [1.763, 0.009, 11.158], [7.146, 2.566, 10.536], [2.056, 1.378, 8.723], [1.758, 8.289, 16.128], [9.391, 8.302, 9.708], [9.678, 8.184, 15.484], [6.468, 6.777, 10.004], [9.029, 4.606, 13.468], [10.177, 5.012, 10.237], [0.791, 1.306, 11.327], [1.498, 8.148, 5.125], [10.365, 4.466, 8.712], [0.354, 2.564, 12.244], [6.758, 9.815, 5.494], [2.825, 8.132, 7.335], [6.06, 3.285, 9.628], [8.307, 6.558, 8.005], [2.994, 7.885, 5.728], [4.118, 7.984, 9.789], [2.646, 0.355, 9.821], [4.947, 4.694, 12.012], [8.932, 0.849, 6.544], [10.649, 10.166, 14.069], [9.318, 9.075, 5.226], [3.603, 5.219, 6.805], [0.397, 2.699, 6.797], [4.455, 2.186, 7.192], [5.073, 0.924, 6.355], [4.891, 3.929, 10.578], [0.459, 6.4, 10.623], [5.297, 2.321, 8.591], [10.45, 8.149, 7.334], [1.056, 3.74, 7.905], [1.398, 7.32, 13.812], [9.045, 8.014, 8.164], [8.076, 9.159, 7.586], [2.307, 5.614, 23.688], [3.817, 9.942, 17.815], [9.302, 5.614, 23.685], [2.102, 8.773, 18.145], [8.041, 8.99, 17.867], [4.215, 6.088, 19.748], [2.384, 4.672, 20.111], [5.886, 3.076, 18.39], [9.296, 2.804, 23.744], [2.301, 0.363, 23.694], [0.554, 1.655, 23.322], [0.558, 0.402, 21.739], [0.517, 6.116, 19.704], [9.309, 9.493, 22.225], [9.307, 0.365, 23.696], [0.553, 3.128, 21.936], [4.055, 6.904, 23.321], [8.125, 5.567, 15.652], [7.585, 4.121, 18.341], [5.804, 8.054, 23.748], [7.561, 5.72, 19.626], [5.8, 0.363, 23.681], [0.409, 1.762, 15.066], [7.562, 0.396, 21.738], [2.305, 4.241, 22.217], [5.938, 6.929, 19.531], [1.098, 2.44, 19.229], [5.687, 9.616, 20.082], [7.5, 7.293, 16.332], [3.774, 2.194, 18.348], [9.3, 4.239, 22.219], [7.54, 5.65, 21.738], [3.115, 1.057, 16.75], [6.176, 9.38, 13.498], [9.194, 1.555, 19.216], [5.798, 4.244, 22.221], [2.307, 2.806, 23.745], [3.812, 5.206, 17.923], [2.305, 8.056, 23.746], [9.732, 3.339, 15.872], [2.29, 9.915, 20.049], [1.748, 2.655, 16.515], [7.559, 8.374, 21.936], [6.508, 4.763, 12.497], [5.8, 5.612, 23.699], [9.378, 9.569, 19.933], [4.043, 0.394, 21.733], [0.664, 4.944, 18.115], [5.805, 9.485, 22.217], [5.797, 2.804, 23.745], [6.995, 7.629, 14.245], [4.056, 8.37, 21.928], [2.271, 0.754, 14.923], [4.05, 1.654, 23.314], [2.25, 3.74, 18.292], [4.052, 3.118, 21.92], [5.654, 4.438, 20.033], [7.554, 6.903, 23.322], [0.558, 8.374, 21.926], [0.559, 5.651, 21.734], [7.547, 3.124, 21.926], [0.422, 0.634, 19.585], [0.557, 6.908, 23.316], [2.306, 9.492, 22.219], [4.059, 5.647, 21.737], [4.288, 0.381, 19.691], [5.814, 1.663, 19.843], [3.636, 5.502, 15.309], [7.55, 1.657, 23.317], [9.31, 8.054, 23.748], [8.482, 6.671, 18.012], [2.505, 7.208, 19.405], [6.857, 1.463, 17.543], [7.497, 0.241, 19.306], [0.224, 7.921, 18.456], [7.43, 3.108, 14.736], [6.124, 1.062, 13.272], [4.64, 1.508, 15.57], [4.464, 9.424, 14.298], [6.745, 1.365, 15.535], [5.446, 3.911, 16.575], [3.973, 3.855, 13.005], [9.569, 3.385, 18.242], [2.073, 5.145, 14.079], [2.331, 9.254, 14.018], [9.452, 4.59, 20.087], [1.255, 0.087, 17.795], [3.927, 1.658, 13.559], [7.601, 2.754, 12.571], [7.814, 10.015, 14.784], [9.147, 7.118, 20.191], [7.976, 6.314, 12.945]]}, "notes_on_the_results": {"known_limit": "Where our DFT code holds a lanthanide's 4f shell in the core, it uses pslibrary's PAW files with an added f projector. That projector was set by agreement with VASP, so a repeat in VASP isn't wholly independent. "}, "run_times": ["melt and quench of 2 cells with the learned potential PET-MAD, 64 runs (164 atoms): 2,062 to 6,628 s each on 4 vCPUs (AMD EPYC, Intel Xeon).", "r²SCAN relaxation in our DFT code, 128 runs (164 atoms): 166 to 1,168 s each on 16 vCPUs (AMD EPYC, Intel Xeon).", "HSE06 single point in our DFT code, 4 runs (164 atoms): 522 to 1,091 s each on 16 vCPUs (AMD EPYC, Intel Xeon)."]}